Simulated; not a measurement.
{"step": "CH2NH2* → CHNH2* + H*", "face": "HfN(100)", "about": "Part of a network of reactions for the thermal atomic layer deposition of HfN on itself. The slab was cut from the crystal at rev-vdW-DF2's lattice (a = 4.529 Å), and is 6.9 Å thick, with its lowest 50% of atoms held and Hf and N outermost. In rev-vdW-DF2 it had the lowest surface energy of 6 endings with the film's own formula, of 6 low-index faces that aren't polar, each in its smallest cell. In rev-vdW-DF2's tests of this slab with Cl, CO and an adatom, a finer k-mesh than the energies' moved an energy of adsorption by up to 0.02 eV (1.1%), a wider cell (where the site was the same) by 0.01 eV (0.6%), and more held layers by 0.07 eV (3.0%), where the percentages are of those energies' mean size. Its low work function can bring the program's warning of density in the vacuum, but 7.5 Å more vacuum moved the energies of NH₃, NH₂ and Br by at most 0.001 eV (0.1% of their binding). Vibrations are taken on a rigid slab, so by the reduced mass the stretch of a bond to one of its N, other than H's, can be a quarter or more too low.", "method": "Plane-wave PAW DFT in our DFT code. rev-vdW-DF2 made the structures and vibrations, from starts that learned potentials proposed, and r²SCAN+rVV10, optB88-vdW and RPBE are single points on those structures. optB88-vdW is close kin to rev-vdW-DF2, so their agreement shows little, and RPBE has no dispersion, so it binds large fragments too weakly. A star marks what is adsorbed. Each fragment is alone in its cell on a clean face, where a film that grows is crowded and rough. Energies are electronic, with no zero-point energy unless they say so. The slab is Hf40N40, with its lowest 40 atoms held, in a cell of 1.03 nm² by 25 Å, with a dipole correction. Its k-mesh is 2×2 shifted for structures and 3×3 for energies, which are extrapolated from a Gaussian smearing of 0.2 eV. Each energy had a search for lower electronic states. rev-vdW-DF2's also tested for a magnet, and the other methods have spin only where it found one. Wavenumbers are with the slab held still, so by the reduced mass the stretch of a bond to one of its atoms is too low, by up to about half where that atom is much the lighter. Reactants and products are each at their lowest found, and apart, from runs that aren't among those timed here. Atoms count as bonded within 1.22 times the sum of their covalent radii plus 0.1 Å, and hollows of different stacking aren't told apart.", "search": "The learned potential PET-MAD began 18 scans and 40 guesses with the bonds half made, and refined the lowest, which it also tried at 24 other places. Another learned potential climbed from 32 copies of the lowest tops. DFT tried 2 of the lowest paths, and a lower one may exist. Moves between sites and conformers are taken to be faster than the step. One calculator jumped between all these structures, which is the likely cause of any warning on its trajectory's energy.", "known_errors": ["Against 15 barriers of small molecules on Ru, Rh, Ir and NiAl, derived from measurements (three are those of functionals that match molecular beams, one of them RPBE), the mean absolute error was 0.41 eV (46% of the mean size) in rev-vdW-DF2, 0.50 (55%) in r²SCAN+rVV10, 0.35 (39%) in optB88-vdW and 0.16 (18%) in RPBE. On average rev-vdW-DF2 put the 7 from the gas 0.56 eV (77%) too low, the 5 splittings on the surface 0.29 eV (31%) too low and the 3 recombinations 0.28 eV (22%) too high. In rev-vdW-DF2, 29 differences between them of over 0.2 eV (0.87 on average) were 58% off, and 86% had the right sign. So rev-vdW-DF2 missed our pass mark (0.2 eV and 25%, with differences under 50% off and 85% right in sign). RPBE met it. Trends between faces are barely tested. No measured case had a halogen, a precursor or a large ligand, or was on Mo or a silicide.", "A random 162 steps were searched again on PET-MAD alone, about three times as hard and from another seed. In rev-vdW-DF2 its top was over 0.1 eV lower (about 14% of a typical barrier) in 24, and that much higher in 11. Only 10 of the lower ones were converged saddles that lead to the products, and those were at most 0.5 eV lower.", "As a test of the program alone, VASP made r²SCAN+rVV10 single points on the same structures for 1099 steps of smaller fragments without spin. Its barriers differed from our DFT code's by a mean 0.004 eV (0.6% of their mean size), and by at most 0.03."], "outcome": "The top is a saddle that was converged on DFT's forces, with a negative curvature along its mode. DFT relaxations from its two sides gave the structures before and after it. Those could stop at 0.05 eV/Å, so either may be a shelf and no true minimum.", "top_above_the_reactants_eV": {"rev-vdW-DF2": 1.56, "r²SCAN+rVV10": 1.68, "optB88-vdW": 1.55, "RPBE": 1.5, "range": "0.18 eV, 11% of their mean size (0.13 eV without RPBE)"}, "reaction_energy_eV": {"rev-vdW-DF2": 1.09, "r²SCAN+rVV10": 0.92, "optB88-vdW": 1.01, "RPBE": 1.12, "range": "0.20 eV, 19% of their mean size (0.17 eV without RPBE)", "signs": "agree"}, "rates": {"about": "By transition-state theory, at kT/h over the highest in free energy of the top and the two sides, with no tunnelling, diffusion or count of equivalent paths. Where two fragments meet, a constant is per site, and is to be multiplied by both coverages. The adsorbate's atoms vibrate harmonically on a rigid slab, with imaginary modes and those under 50 cm⁻¹ raised to that, which understates the entropy of what is loosely bound.", "°C": [200, 300, 400], "forward": {"rev-vdW-DF2_zero_point_change_to_the_top_eV": -0.18, "rev-vdW-DF2_prefactor_over_the_top_at_300_°C_per_s": "3.2e+13", "log10_rate_constant_per_s": {"rev-vdW-DF2": [-1.3, 1.3, 3.2], "r²SCAN+rVV10": [-2.6, 0.3, 2.3], "optB88-vdW": [-1.2, 1.4, 3.3], "RPBE": [-0.6, 1.9, 3.7], "range": [2.0, 1.6, 1.4], "range_without_RPBE": [1.4, 1.1, 1.0]}}, "backward": {"rev-vdW-DF2_zero_point_change_to_the_top_eV": -0.01, "rev-vdW-DF2_prefactor_over_the_top_at_300_°C_per_s": "3.7e+13", "log10_rate_constant_per_s": {"rev-vdW-DF2": [8.6, 9.5, 10.1], "r²SCAN+rVV10": [5.5, 6.9, 8.0], "optB88-vdW": [7.8, 8.9, 9.6], "RPBE": [9.6, 10.3, 10.8], "range": [4.1, 3.4, 2.8], "range_without_RPBE": [3.1, 2.6, 2.1]}}}, "in_rev-vdW-DF2": {"apart": {"CH2NH2*": "C to 1 Hf; N to 1 Hf", "CHNH2*": "C to 2 Hf; N to 1 Hf", "H*": "H to 1 Hf"}, "along_the_path": {"before": {"eV_against_the_top_on_the_structures_mesh": -1.54, "parting_C1–H2_Å": 1.11, "bonded": "C to 1 Hf; N to 1 Hf"}, "top": {"eV_against_the_top_on_the_structures_mesh": 0.0, "parting_C1–H2_Å": 1.86, "bonded": "C to 1 Hf; H to 1 Hf"}, "after": {"eV_against_the_top_on_the_structures_mesh": -0.23, "parting_C1–H2_Å": 3.02, "bonded": "C to 1 Hf; H to 1 Hf"}}, "at_the_top": {"bonds_to_the_slab_Å": {"C1–Hf(s)": [2.34], "H2–Hf(s)": [1.98]}, "own_bonds_Å": {"C1–H3": 1.1, "C1–N4": 1.35, "N4–H5": 1.02, "N4–H6": 1.02}, "bader_charge_e": -0.69, "bader_charges_e": {"C1": 0.17, "H2": -0.46, "H3": 0.01, "N4": -1.12, "H5": 0.35, "H6": 0.36}, "work_function_eV": {"clean": 2.87, "with_it": 2.71}, "d_band_centre_of_the_bonded_atoms_when_clean_eV": 1.44, "largest_move_of_a_slab_atom_Å": 0.17, "wavenumbers_cm-1": "637i 69 104 213 282 384 472 542 676 948 1049 1258 1317 1388 1605 2986 3369 3471", "structure_Å": "C1 0.00 0.00 2.24; H2 -0.50 1.76 1.93; H3 -1.00 -0.02 2.70; N4 0.95 0.06 3.19; H5 1.93 0.08 2.91; H6 0.77 0.43 4.13; Hf(s) 0.33 -0.69 0.03; Hf(s) -0.66 2.29 0.03"}}, "run_times": ["a search for a fragment's poses with the learned potential PET-MAD (86 atoms): 142 s on 16 vCPUs (AMD EPYC).", "a search for a step's saddles with the learned potential PET-MAD (86 atoms): 863 s on 16 vCPUs (AMD EPYC).", "rev-vdW-DF2 search for a saddle and its ends in our DFT code, with the learned potential PET-MAD choosing the steps (86 atoms): 1,639 s on 16 vCPUs (Intel Xeon).", "rev-vdW-DF2 relaxation of a slab in our DFT code (80 atoms): 41 s on 16 vCPUs (AMD EPYC).", "rev-vdW-DF2 single point on a slab in our DFT code, with a search for lower electronic states, 3 runs (80 to 86 atoms): 50 to 641 s each on 16 vCPUs (AMD EPYC, Intel Xeon).", "r²SCAN+rVV10 single point on a slab in our DFT code, with a search for lower electronic states, 2 runs (80 to 86 atoms): 185 to 213 s each on 16 vCPUs (AMD EPYC, Intel Xeon).", "optB88-vdW single point on a slab in our DFT code, with a search for lower electronic states, 2 runs (80 to 86 atoms): 68 to 113 s each on 16 vCPUs (AMD EPYC, Intel Xeon).", "RPBE single point on a slab in our DFT code, with a search for lower electronic states, 2 runs (80 to 86 atoms): 60 to 289 s each on 16 vCPUs (AMD EPYC, Intel Xeon).", "searches for saddles and their ends with a learned potential, and not DFT (86 atoms): 19 s on one shared H100.", "rev-vdW-DF2 force constants of an adsorbate by finite differences in our DFT code (86 atoms): 646 s on 16 vCPUs (AMD EPYC)."]}